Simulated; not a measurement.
{"molecule": "Rh(MeCp)(cod)", "what": "How (1,5-cyclooctadiene)(methylcyclopentadienyl)rhodium ionises, takes up an electron and breaks into ions, in the gas", "formula": "C14H19Rh", "ligands": {"MeCp": "methylcyclopentadienyl", "cod": "1,5-cyclooctadiene"}, "about": "Each species is calculated as one molecule in vacuum, in its lowest form found. Molecules are chosen to fill series, and some have never been made.", "series": ["The ions of Rh(cod)X, in the gas", "The ions of Rh(MeCp)L (L neutral), in the gas", "Ions by the loss of X from Rh(cod)X, in the gas", "Ions by the loss of MeCp from Rh(MeCp)L (L neutral), in the gas", "Ions by the loss of cod from Rh(cod)X, in the gas", "Ions by the loss of L from Rh(MeCp)L (L neutral), in the gas"], "method": {"program": "PySCF 2.15.1, with density fitting. Our own code converges most of its orbitals, by direct minimisation, moves the atoms, and does some of its sums in a faster order.", "structures": "Relaxed in ωB97X-D3(BJ) and def2-TZVP (def2-SVP on C and H past 12 atoms), with core potentials beyond Kr, and with diffuse s and p functions for an anion. Differences of its forces gave the harmonic vibrations. Hirshfeld's charges and spins rest on spherical, spin-restricted Hartree–Fock atoms in their ground configurations, with fractional fillings.", "search": "A neutral's shapes, conformers and spins were searched with the learned potential OrbMol-v2, and then with DFT. Each ion was relaxed in its likely spins, first in def2-SVP, from the neutral's structure, from forms that the potential proposed and, with up to 8 atoms, from stretched and bent ones. It's the lowest form that any start reached, even if its bonds changed. Other isomers weren't searched for, and may lie lower.", "energies": "Differences of single points on those structures, with all electrons and scalar relativity (X2C), in x2c-TZVPPall with diffuse s, p and d functions (on H, x2c-TZVPall with a diffuse s). Each electronic state is the lowest found in ωB97X-D3(BJ), and the other methods start from it. Open shells are unrestricted, and so is a singlet where that was found to lower it. The main method is ωB97M-V, whose VV10 term is added after convergence, and B2GP-PLYP is a double hybrid. Each species has the spin that is lowest in ωB97M-V, unless all three other functionals put another lower. PBE0, and r²SCAN more so, tend to spread a hole or an extra electron too widely, which makes such ions too stable. An anion counts only if it holds its electron, in ωB97M-V and at its own structure, since the energy of one that doesn't depends on the basis.", "shared_terms": "Every method's value includes the same spin–orbit shift, from two-component X2C with Boettger's screening, in a split-valence basis, with 30% exact and 70% non-collinear Slater exchange, whose spin part is scaled where a transition metal's spin would otherwise change. In tests that scaling itself lowered a state by up to 0.14 eV (2% of an ionisation energy), and which states had it isn't recorded. The shift can also miss much of a degenerate level's lowering, which matters most in small radicals of heavy metals. Adiabatic values and thresholds are for 0 K, with the same unscaled zero-point energies. Vertical ones have none. An affinity is positive where the anion lies below the neutral.", "neutrals_whose_search_was_refined_in_PBE0-D3(BJ)_in_dft": ["Rh(MeCp)(cod)", "Rh(cod)", "MeCp", "Rh(MeCp)", "cod"]}, "checks_against_measurements": ["On 24 measured vertical ionisation energies of transition metals' compounds (d⁰ and d¹⁰ halides and oxides, metallocenes and two carbonyls), ωB97M-V is off by a mean of 0.22 eV (2.3%), which passes the limit of 5% that was set beforehand, as do its trends. It had no case like this one, so this counts as unchecked.", "On 23 measured adiabatic ionisation energies of transition metals' compounds (small oxides, carbonyls, Cp compounds and three monofluorides), ωB97M-V is off by a mean of 0.22 eV (2.9%), which passes the limit of 5% that was set beforehand, as do its trends. It had no case like this one, so this counts as unchecked.", "On 36 measured adiabatic electron affinities of transition metals' compounds (mostly oxides and carbonyls, with only two halides), ωB97M-V is off by a mean of 0.20 eV (9.8%), which passes the limit of 12% that was set beforehand, as do its trends. It had no case like this one, so this counts as unchecked.", "On 14 measured vertical detachment energies (two thirds of them of metal halides' closed-shell anions), ωB97M-V is off by a mean of 0.13 eV (2.7%), but that is too few to judge. It gave no value for 1 more. Its mean signed error is -2.0%, and its largest is 0.22 eV. Its differences between related molecules are 17% off, and 5 of the 5 that are clearly not zero have the right sign. The other methods' mean errors are PBE0-D3(BJ) 11.1% on 14, r²SCAN-D4 15.0% on 14, B2GP-PLYP-D3(BJ) 5.4% on 14, CCSD(T) 1.2% on 14.", "On 16 measured thresholds of dissociative ionisation (of halomethanes, three hydrides and three carbonyls), ωB97M-V is off by a mean of 0.25 eV (2.1%), which passes the limit of 3% that was set beforehand, as do its trends. It had no case like this one, so this counts as unchecked.", "Vertical affinities and the other thresholds have no check of their own."], "check_of_the_search": "120 of these molecules, of up to 25 atoms, were drawn at random and calculated again from other starts, with twice the search. Of 63 main-group ones, 59 kept their ionisation energies and adiabatic affinity within 0.05 eV (about 0.5% of an ionisation energy), and in 1 a value changed by over 0.2 eV or only one search found the ion. Of 57 with a transition metal, 54 kept their ionisation energies and adiabatic affinity within 0.05 eV (about 0.5% of an ionisation energy), and in none a value changed by over 0.2 eV or only one search found the ion.", "check_in_a_second_code": "Psi4 1.11 repeated ωB97M-V's single points for 56 small molecules drawn at random, from its own first guess and with no search for the electronic state. Of 99 adiabatic ionisation energies and affinities, 88 agree within 0.02 eV (about 0.2% of an ionisation energy, or 1% of an affinity), and 9 differ by over 0.1 eV. In 8 of those Psi4's total energies are the higher, as they would be if it stopped in a higher state. The median difference is 0.3 meV. ", "doubts": ["Some of these results are doubtful; see the notes after them."], "ionisation": {"vertical_ionisation_energy": {"eV": {"ωB97M-V": 6.95, "PBE0-D3(BJ)": 6.82, "r²SCAN-D4": 6.77, "B2GP-PLYP-D3(BJ)": 6.94}, "agreement": "They agree on its sign, and span 0.18 eV (3% of ωB97M-V's).", "of_which_eV": {"spin–orbit": -0.01}}, "adiabatic_ionisation_energy": {"eV": {"ωB97M-V": 6.4, "PBE0-D3(BJ)": 6.38, "r²SCAN-D4": 6.38, "B2GP-PLYP-D3(BJ)": 6.62}, "agreement": "They agree on its sign, and span 0.24 eV (4% of ωB97M-V's).", "of_which_eV": {"zero-point": 0.02, "spin–orbit": -0.01}}, "the_ion's_relaxation_from_the_neutral's_structure_in_ωB97M-V_eV": -0.57, "the_orbital_that_is_emptied_in_ωB97M-V": {"percent_on": {"C 2p": 69, "Rh 4d": 24, "H 1s": 4}, "rms_radius_Å": 2.2, "without_that_electron_it_is_a": "doublet"}}, "attachment": {"adiabatic_electron_affinity": {"eV": {"ωB97M-V": -0.3, "PBE0-D3(BJ)": -0.33, "r²SCAN-D4": -0.2, "B2GP-PLYP-D3(BJ)": -0.42}, "agreement": "They agree on its sign, and span 0.22 eV (73% of ωB97M-V's).", "of_which_eV": {"zero-point": 0.19, "spin–orbit": 0.0}}, "anion's_vertical_detachment_energy": {"eV": {"ωB97M-V": 0.24, "PBE0-D3(BJ)": 0.21, "r²SCAN-D4": 0.22, "B2GP-PLYP-D3(BJ)": 0.16}, "agreement": "They agree on its sign, and span 0.08 eV (33% of ωB97M-V's).", "of_which_eV": {"spin–orbit": 0.0}}, "the_extra_electron's_orbital_in_the_relaxed_anion_in_ωB97M-V": {"percent_on": {"Rh 4d": 51, "C 2p": 41}, "rms_radius_Å": 2.1, "without_that_electron_it_is_a": "singlet"}, "notes": ["At the neutral's structure, Rh(MeCp)(cod)⁻ isn't bound in these calculations, so no vertical affinity is given.", "In ωB97M-V the anion lies above the neutral and a free electron, so it's at best metastable."]}, "breaking": {"a_threshold_is": "The least energy that an electron has to bring, for two parts at rest in their lowest forms. An ion can appear later than that, since no barrier or rate of breaking is calculated, and attachment happens only at the molecule's resonances, which aren't calculated either. A negative threshold means that the step gives out energy. To break a bond into neutrals or an ion pair, an electron usually has to excite the molecule first, which can take several eV more than the energy given. Only the breaks that are listed were calculated, and another, such as one within a ligand or the loss of H2 or HX, may need less.", "breaks": [{"parts": [{"species": "Rh(cod)", "name": "(1,5-cyclooctadiene)rhodium", "spins": {"Rh(cod)": "doublet", "Rh(cod)⁺": "singlet", "Rh(cod)⁻": "singlet"}, "in_ωB97M-V_eV": {"adiabatic ionisation energy": 5.95, "adiabatic electron affinity": 0.02}}, {"species": "MeCp", "name": "methylcyclopentadienyl radical", "spins": {"MeCp": "doublet", "MeCp⁺": "triplet", "MeCp⁻": "singlet"}, "in_ωB97M-V_eV": {"adiabatic ionisation energy": 8.0, "adiabatic electron affinity": 1.6}}], "thresholds": [{"bond dissociation energy at 0 K": "Rh(MeCp)(cod) → Rh(cod) + MeCp", "eV": {"ωB97M-V": 3.91, "PBE0-D3(BJ)": 3.83, "r²SCAN-D4": 3.84, "B2GP-PLYP-D3(BJ)": 4.31}, "agreement": "They agree on its sign, and span 0.48 eV (12% of ωB97M-V's).", "of_which_eV": {"zero-point": -0.21, "spin–orbit": 0.0}}, {"dissociative ionisation": "e⁻ + Rh(MeCp)(cod) → Rh(cod)⁺ + MeCp + 2 e⁻", "eV": {"ωB97M-V": 9.86, "PBE0-D3(BJ)": 9.75, "r²SCAN-D4": 9.75, "B2GP-PLYP-D3(BJ)": 10.25}, "agreement": "They agree on its sign, and span 0.50 eV (5% of ωB97M-V's).", "of_which_eV": {"zero-point": -0.14, "spin–orbit": 0.0}, "dissociation_energy_of_Rh(MeCp)(cod)⁺_into_these_in_ωB97M-V_eV": 3.46}, {"dissociative ionisation": "e⁻ + Rh(MeCp)(cod) → Rh(cod) + MeCp⁺ + 2 e⁻", "eV": {"ωB97M-V": 11.91, "PBE0-D3(BJ)": 11.74, "r²SCAN-D4": 11.68, "B2GP-PLYP-D3(BJ)": 12.19}, "agreement": "They agree on its sign, and span 0.51 eV (4% of ωB97M-V's).", "of_which_eV": {"zero-point": -0.18, "spin–orbit": 0.0}, "dissociation_energy_of_Rh(MeCp)(cod)⁺_into_these_in_ωB97M-V_eV": 5.51}, {"dissociative attachment": "e⁻ + Rh(MeCp)(cod) → Rh(cod)⁻ + MeCp", "eV": {"ωB97M-V": 3.89, "PBE0-D3(BJ)": 3.85, "r²SCAN-D4": 3.74, "B2GP-PLYP-D3(BJ)": 4.01}, "agreement": "They agree on its sign, and span 0.27 eV (7% of ωB97M-V's).", "of_which_eV": {"zero-point": -0.31, "spin–orbit": 0.0}, "dissociation_energy_of_Rh(MeCp)(cod)⁻_into_these_in_ωB97M-V_eV": 3.58}, {"dissociative attachment": "e⁻ + Rh(MeCp)(cod) → Rh(cod) + MeCp⁻", "eV": {"ωB97M-V": 2.31, "PBE0-D3(BJ)": 2.29, "r²SCAN-D4": 2.34, "B2GP-PLYP-D3(BJ)": 2.65}, "agreement": "They agree on its sign, and span 0.36 eV (16% of ωB97M-V's).", "of_which_eV": {"zero-point": -0.23, "spin–orbit": 0.0}, "dissociation_energy_of_Rh(MeCp)(cod)⁻_into_these_in_ωB97M-V_eV": 2.0}, {"ion pair": "e⁻ + Rh(MeCp)(cod) → Rh(cod)⁺ + MeCp⁻ + e⁻", "eV": {"ωB97M-V": 8.26, "PBE0-D3(BJ)": 8.2, "r²SCAN-D4": 8.24, "B2GP-PLYP-D3(BJ)": 8.6}, "agreement": "They agree on its sign, and span 0.40 eV (5% of ωB97M-V's).", "of_which_eV": {"zero-point": -0.16, "spin–orbit": 0.0}}]}, {"parts": [{"species": "Rh(MeCp)", "name": "(methylcyclopentadienyl)rhodium", "spins": {"Rh(MeCp)": "triplet", "Rh(MeCp)⁺": "doublet", "Rh(MeCp)⁻": "quartet"}, "in_ωB97M-V_eV": {"adiabatic ionisation energy": 6.3, "adiabatic electron affinity": 0.5}}, {"species": "cod", "name": "1,5-cyclooctadiene", "spins": {"cod": "singlet", "cod⁺": "doublet"}, "in_ωB97M-V_eV": {"adiabatic ionisation energy": 8.54}, "notes": ["No form of cod⁻ was found that holds its electron and lies less than 1 eV above cod, in ωB97X-D3(BJ) and without zero-point energy."]}], "thresholds": [{"bond dissociation energy at 0 K": "Rh(MeCp)(cod) → Rh(MeCp) + cod", "eV": {"ωB97M-V": 3.46, "PBE0-D3(BJ)": 3.68, "r²SCAN-D4": 3.97, "B2GP-PLYP-D3(BJ)": 4.28}, "agreement": "They agree on its sign, and span 0.82 eV (24% of ωB97M-V's).", "of_which_eV": {"zero-point": -0.12, "spin–orbit": -0.01}}, {"dissociative ionisation": "e⁻ + Rh(MeCp)(cod) → Rh(MeCp)⁺ + cod + 2 e⁻", "eV": {"ωB97M-V": 9.76, "PBE0-D3(BJ)": 9.94, "r²SCAN-D4": 10.15, "B2GP-PLYP-D3(BJ)": 10.44}, "agreement": "They agree on its sign, and span 0.68 eV (7% of ωB97M-V's).", "of_which_eV": {"zero-point": -0.11, "spin–orbit": -0.01}, "dissociation_energy_of_Rh(MeCp)(cod)⁺_into_these_in_ωB97M-V_eV": 3.37}, {"dissociative ionisation": "e⁻ + Rh(MeCp)(cod) → Rh(MeCp) + cod⁺ + 2 e⁻", "eV": {"ωB97M-V": 12.0, "PBE0-D3(BJ)": 12.02, "r²SCAN-D4": 12.21, "B2GP-PLYP-D3(BJ)": 12.8}, "agreement": "They agree on its sign, and span 0.80 eV (7% of ωB97M-V's).", "of_which_eV": {"zero-point": -0.18, "spin–orbit": -0.01}, "dissociation_energy_of_Rh(MeCp)(cod)⁺_into_these_in_ωB97M-V_eV": 5.6}, {"dissociative attachment": "e⁻ + Rh(MeCp)(cod) → Rh(MeCp)⁻ + cod", "eV": {"ωB97M-V": 2.96, "PBE0-D3(BJ)": 3.06, "r²SCAN-D4": 3.2, "B2GP-PLYP-D3(BJ)": 3.66}, "agreement": "They agree on its sign, and span 0.70 eV (24% of ωB97M-V's).", "of_which_eV": {"zero-point": -0.15, "spin–orbit": -0.01}, "dissociation_energy_of_Rh(MeCp)(cod)⁻_into_these_in_ωB97M-V_eV": 2.65}, {"ion pair": "e⁻ + Rh(MeCp)(cod) → Rh(MeCp)⁻ + cod⁺ + e⁻", "eV": {"ωB97M-V": 11.49, "PBE0-D3(BJ)": 11.4, "r²SCAN-D4": 11.44, "B2GP-PLYP-D3(BJ)": 12.19}, "agreement": "They agree on its sign, and span 0.79 eV (7% of ωB97M-V's).", "of_which_eV": {"zero-point": -0.21, "spin–orbit": -0.01}}]}], "notes": ["In ωB97M-V the lowest dissociative ionisation here is e⁻ + Rh(MeCp)(cod) → Rh(MeCp)⁺ + cod + 2 e⁻, at 9.76 eV. Another is lower in PBE0-D3(BJ), r²SCAN-D4 and B2GP-PLYP-D3(BJ).", "In ωB97M-V the lowest dissociative attachment here is e⁻ + Rh(MeCp)(cod) → Rh(cod) + MeCp⁻, at 2.31 eV. It's the lowest in the other methods too."]}, "structures": [{"species": "Rh(MeCp)(cod)", "spin": "singlet", "in_ωB97X-D3(BJ)": {"parts": [{"part": "Rh", "count": 1, "Hirshfeld_charge_e": 0.35}, {"part": "MeCp", "count": 1, "distances_Å": {"Rh–C": [2.197, 2.249, 2.259, 2.272, 2.277]}, "Hirshfeld_charge_e": -0.12}, {"part": "cod", "count": 1, "distances_Å": {"Rh–C": [2.092, 2.093, 2.1, 2.107]}, "Hirshfeld_charge_e": -0.23}], "angles_degrees": {"MeCp–Rh–cod": [180]}, "zero_point_energy_eV": 8.11, "atoms_Å": "Rh 0.000 0.000 0.000; C -0.419 1.235 -1.845; C 0.698 1.795 -1.162; C 0.811 3.196 -0.634; C 1.764 0.821 -1.183; C 1.298 -0.341 -1.834; C -0.077 -0.110 -2.193; H -1.368 1.732 -2.036; H 1.451 3.233 0.261; H -0.177 3.599 -0.366; H 1.257 3.863 -1.390; H 2.757 0.969 -0.757; H 1.860 -1.259 -2.001; H -0.720 -0.815 -2.720; C -1.847 0.713 2.264; C -2.340 -0.680 1.847; C -1.665 -1.151 0.561; C -0.495 -1.956 0.552; C 0.254 -2.405 1.794; C 0.535 -1.237 2.751; C 0.665 0.085 1.998; C -0.424 0.975 1.803; H -1.941 0.863 3.357; H -2.487 1.475 1.792; H -2.165 -1.417 2.646; H -3.432 -0.658 1.699; H -2.331 -1.250 -0.304; H -0.364 -2.616 -0.314; H 1.214 -2.832 1.461; H -0.287 -3.224 2.307; H 1.462 -1.431 3.312; H -0.258 -1.151 3.511; H 1.664 0.534 2.017; H -0.174 2.038 1.705"}}, {"species": "Rh(MeCp)(cod)⁺", "spin": "doublet", "⟨S²⟩_in_ωB97M-V": 0.76, "starts_relaxed": {"by the learned potential": 30, "by DFT": 3}, "in_ωB97X-D3(BJ)": {"parts": [{"part": "Rh", "count": 1, "Hirshfeld_charge_e": 0.42, "Hirshfeld_spin": 0.53}, {"part": "MeCp", "count": 1, "distances_Å": {"Rh–C": [2.171, 2.184, 2.22, 2.227, 2.244]}, "Hirshfeld_charge_e": 0.25, "Hirshfeld_spin": 0.3}, {"part": "cod", "count": 1, "distances_Å": {"Rh–C": [2.203, 2.224, 2.224, 2.238]}, "Hirshfeld_charge_e": 0.33, "Hirshfeld_spin": 0.17}], "angles_degrees": {"MeCp–Rh–cod": [164]}, "zero_point_energy_eV": 8.126, "atoms_Å": "Rh 0.000 0.000 0.000; C -0.237 1.264 -1.765; C 0.731 1.915 -0.913; C 0.621 3.296 -0.349; C 1.821 1.017 -0.762; C 1.539 -0.175 -1.521; C 0.303 0.019 -2.206; H -1.182 1.702 -2.086; H 1.136 3.379 0.619; H -0.429 3.599 -0.227; H 1.091 4.011 -1.043; H 2.715 1.200 -0.166; H 2.200 -1.036 -1.625; H -0.182 -0.694 -2.873; C 0.942 0.070 2.876; C -0.467 0.671 3.006; C -1.116 0.992 1.668; C -1.973 0.154 0.970; C -2.333 -1.268 1.342; C -1.173 -2.091 1.936; C 0.168 -1.812 1.277; C 1.102 -0.887 1.717; H 1.232 -0.440 3.811; H 1.672 0.882 2.737; H -1.128 0.007 3.578; H -0.402 1.601 3.588; H -1.133 2.049 1.387; H -2.619 0.617 0.215; H -2.704 -1.766 0.432; H -3.186 -1.254 2.043; H -1.402 -3.159 1.808; H -1.089 -1.929 3.018; H 0.526 -2.569 0.569; H 2.129 -1.015 1.357"}}, {"species": "Rh(MeCp)(cod)⁻", "spin": "doublet", "⟨S²⟩_in_ωB97M-V": 0.76, "starts_relaxed": {"by the learned potential": 26, "by DFT": 3}, "in_ωB97X-D3(BJ)": {"parts": [{"part": "Rh", "count": 1, "Hirshfeld_charge_e": 0.32, "Hirshfeld_spin": 0.71}, {"part": "MeCp", "count": 1, "distances_Å": {"Rh–C": [2.318, 2.432, 2.437, 2.682, 2.683]}, "Hirshfeld_charge_e": -0.61, "Hirshfeld_spin": 0.17}, {"part": "cod", "count": 1, "distances_Å": {"Rh–C": [2.117, 2.123, 2.135, 2.146]}, "Hirshfeld_charge_e": -0.71, "Hirshfeld_spin": 0.11}], "angles_degrees": {"MeCp–Rh–cod": [179]}, "zero_point_energy_eV": 7.916, "atoms_Å": "Rh 0.000 0.000 0.000; C 1.816 0.416 -1.570; C 0.727 -0.278 -2.184; C 0.756 -1.684 -2.720; C -0.346 0.655 -2.316; C 0.112 1.933 -1.858; C 1.434 1.785 -1.397; H 2.798 -0.012 -1.355; H -0.234 -2.160 -2.641; H 1.469 -2.306 -2.156; H 1.058 -1.713 -3.784; H -1.314 0.446 -2.777; H -0.493 2.841 -1.796; H 2.039 2.559 -0.919; C 0.822 -1.841 2.241; C 0.317 -0.584 2.984; C 0.031 0.584 2.041; C -1.257 0.828 1.488; C -2.468 -0.063 1.718; C -2.175 -1.563 1.487; C -1.071 -1.802 0.460; C 0.293 -1.950 0.819; H 0.595 -2.752 2.836; H 1.922 -1.788 2.172; H -0.589 -0.825 3.566; H 1.071 -0.280 3.732; H 0.683 1.458 2.175; H -1.507 1.871 1.246; H -3.244 0.257 1.001; H -2.904 0.086 2.730; H -3.102 -2.065 1.156; H -1.908 -2.048 2.442; H -1.396 -2.290 -0.468; H 0.923 -2.556 0.153"}}], "notes_on_the_results": {"doubts": ["The double hybrid lies 0.69 eV outside the other functionals' range for e⁻ + Rh(MeCp)(cod) → Rh(MeCp)⁻ + cod⁺ + e⁻. Either side may be wrong, as where one determinant describes a species badly.", "The methods disagree on the spin of Rh(cod)⁻: the triplet is lower in PBE0-D3(BJ) and r²SCAN-D4, by up to 0.18 eV. The relaxed Rh(cod)⁻ is taken as the singlet in every method.", "The methods disagree on the spin of MeCp⁺: the singlet is lower in ωB97M-V, by up to 0.04 eV. The relaxed MeCp⁺ is taken as the triplet in every method."]}, "run_times": ["ωB97X-D3(BJ) relaxations of a neutral species, with its vibrations, and its single points in four functionals and with spin–orbit coupling, and its ions at that structure, its Hartree–Fock orbitals and its dipole in small fields, in PySCF (34 atoms): 3,399 s on 16 vCPUs (AMD EPYC).", "search over the ions' shapes, conformers and spins, with the learned potential OrbMol-v2, 5 runs (13 to 34 atoms): 59 to 520 s each on 4 vCPUs (AMD EPYC, Intel Xeon).", "ωB97X-D3(BJ) relaxations of a cation, with its vibrations, and its single points in four functionals and with spin–orbit coupling, in PySCF (34 atoms): 5,004 s on 16 vCPUs (AMD EPYC).", "ωB97X-D3(BJ) relaxations of an anion, with its vibrations, and its single points in four functionals and with spin–orbit coupling, in PySCF (34 atoms): 7,455 s on 16 vCPUs (AMD EPYC).", "ωB97X-D3(BJ) relaxations of a neutral species, with its vibrations, and its single points in four functionals and with spin–orbit coupling, and its ions at that structure, its Hartree–Fock orbitals and its dipole in small fields, in PySCF, 3 runs (14 to 21 atoms): 596 to 2,645 s each on 8 vCPUs (AMD EPYC).", "ωB97X-D3(BJ) relaxations of a cation, with its vibrations, and its single points in four functionals and with spin–orbit coupling, in PySCF, 3 runs (14 to 21 atoms): 524 to 1,079 s each on 8 vCPUs (AMD EPYC, Intel Xeon).", "ωB97X-D3(BJ) relaxations of an anion, with its vibrations, and its single points in four functionals and with spin–orbit coupling, in PySCF, 2 runs (14 to 21 atoms): 1,096 to 1,604 s each on 8 vCPUs (AMD EPYC).", "ωB97X-D3(BJ) relaxations of a neutral species, with its vibrations, and its single points in four functionals and with spin–orbit coupling, and its ions at that structure, its Hartree–Fock orbitals and its dipole in small fields, in PySCF (13 atoms): 669 s on 4 vCPUs (AMD EPYC).", "ωB97X-D3(BJ) relaxations of a cation, with its vibrations, and its single points in four functionals and with spin–orbit coupling, in PySCF (13 atoms): 481 s on 4 vCPUs (AMD EPYC).", "ωB97X-D3(BJ) relaxations of an anion, with its vibrations, and its single points in four functionals and with spin–orbit coupling, in PySCF (13 atoms): 534 s on 4 vCPUs (AMD EPYC).", "ωB97X-D3(BJ) relaxations of an anion, in PySCF (20 atoms): 167 s on 8 vCPUs (AMD EPYC)."]}